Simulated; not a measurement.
{"formula": "Ba3Au4Zn2", "space_group": "C2/m", "property": "optical response and colour of a metal", "method": {"name": "r²SCAN", "program": "dft", "known_error": "In our tests on 21 metals, its reflectance near 633 nm missed the measured one by 4 percentage points in the median, but by 19 to 28 in copper, TiN and AuAl₂, and in an earlier test by 38 in VN."}, "notes": ["The spectrum is that of independent particles, without local fields or spin–orbit coupling. The free electrons' damping isn't calculated, but taken as 0.1 eV. The transitions between bands are smeared by 0.1 eV, and their lifetimes, which would smooth peaks and dips, are left out.", "A reflectance is a flat surface's at normal incidence, and the colour is that of its mirror reflection in daylight. They and ε are means over polarisations. The film is free-standing and has that mean ε, and the sunlight is AM1.5G. The sphere is far smaller than the wavelength, and a value for a range is a mean over photon energy.", "r²SCAN puts the filled d bands of Au too high, so any transitions from them begin too low, in a true metal by some tenths of an eV.", "The lowest plasmon is taken as the first energy at which ε₁ rises through zero with an ε₂ under 2, or under 5 if that zero is sharp. The strongest peak of energy loss can lie far higher."], "values": {"unscreened_plasma_energy_of_free_electrons_eV": 4.06, "least_unscreened_plasma_energy_over_polarisations_eV": 3.42, "polarisation_of_plasmon_and_onset": "in the direction in which the crystal conducts best", "lowest_plasmon_eV": 7.29, "interband_onset_eV": null, "reflectance_percent": {"450 nm": 48, "550 nm": 52, "633 nm": 55, "650 nm": 55}, "permittivity_at_633_nm": {"ε1": -6.3, "ε2": 11}, "interband_ε2": {"0.5 eV": 42, "0.75 eV": 19, "1 eV": 20, "1.25 eV": 19, "1.5 eV": 16, "2 eV": 11, "3 eV": 4.9, "5 eV": 5.5}, "plasmonic_quality_−ε1/ε2_at_633_nm": 0.56, "colour_CIELAB": {"L*": 77, "a*": 1, "b*": 5, "C*": 5}, "sunlight_absorbed_by_an_opaque_piece_percent": 41, "daylight_through_a_10_nm_film_percent": 42, "width_of_hyperbolic_range_eV": 0.0, "absorption_of_a_small_sphere_in_water_um2_per_um3": {"400 to 700 nm": 31, "700 to 1350 nm": 9.1}, "mean_interband_ε2_from_800_to_2500_nm": 21}, "structure": {"cell": {"a": 12.097, "b": 4.646, "c": 9.305, "beta": 105.1}, "sites": [["Ba", "2a", 0, 0, 0], ["Ba", "4i", 0.3375, 0, 0.3277], ["Au", "4i", 0.0641, 0, 0.3854], ["Au", "4i", 0.2866, 0, 0.9322], ["Zn", "4i", 0.385, 0, 0.7135]], "relaxed_in": "r²SCAN", "starting_structure": "a calculated one from the Alexandria database"}, "ground_state": {"method": "r²SCAN", "program": "dft", "energy_above_hull_meV_per_atom": 0, "magnetic_order": "none"}, "notes_on_the_results": {"notes": ["The free electrons' plasma energy is 4.06 eV (4.4 at 24° from c, 4.3 along b and 3.4 at 39° from a). The plasmon is given for light polarised in the direction in which the crystal conducts best. That polarisation's ε₁ first rises through zero at 3.93 eV, but with an ε₂ of 4.2 that is too damped to count as a plasmon. With such a loss a zero counts only if its width is under a fifth of its energy, and this one's width is 3.03 eV. The lowest zero that is sharp, or has little loss, is the plasmon at 7.29 eV.", "Up to 8 eV, the mean ε₂ of the transitions between bands has a local peak of 5.6 at 5.1 eV. For light polarised in the direction in which the crystal conducts best, the ε₂ of the transitions between bands is already over 1 at 0.3 eV, the lowest energy that is looked at, so no onset is given. A clear window, in which it stays under 1 just above the plasmon, is looked for only where the plasmon lies under 5 eV.", "At 633 nm, by axis, ε is −9.9 + 13i along b, −8.6 + 14i at 29° from c and −0.45 + 6.2i at 44° from a. Depending on the polarisation, the reflectance runs from 36 to 66%, a contrast of 29 points by the unrounded values.", "Between 0.5 and 5 eV, a small sphere of it in water absorbs with its most prominent peak at 3.33 eV, where its cross-section for each volume is 61 μm² per μm³ and ε is −1.9 + 3.9i for the polarisation that absorbs most. The sphere's plasmon needs ε₁ near −3.5 and a small ε₂.", "From 2.07 eV to 4.05 eV, ε₁ is negative for one polarisation and positive for another, and that is the widest of several such stretches. But to count as hyperbolic it has to be larger in size than ε₂ in both, and no such range is 0.05 eV wide. Within that stretch it comes nearest at 3.40 eV, where ε is −2.5 + 4.6i along b and 1.9 + 3.6i at 42° from a."]}, "run_times": {"this_property": ["r²SCAN single point with independent-particle optics (9 atoms, 240 k-points, 151 bands, k·p interpolation between the k-points): 3.3 min on 4 vCPUs (AMD EPYC)."]}}